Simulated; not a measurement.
{"formula": "Er2Co2Al", "space_group": "Immm", "property": "plasma frequency and Fermi velocity", "method": {"name": "r²SCAN", "program": "Our DFT code and BoltzTraP2 26.3.1", "known_error": "In our tests on 28 metals, its plasma frequencies missed the measured ones by 13% in the median and were mostly too high, most of all in the magnets Fe and FeSn, at 1.7 and 2.6 times the measured."}, "notes": ["BoltzTraP2 interpolated the bands from 826 irreducible k-points. The sums over the Fermi surface are at 300 K, without spin–orbit coupling. The plasma frequency is Drude's, unscreened. All electrons are taken to have one mean free path λ, which isn't calculated. Correlations that make electrons heavier are left out.", "These are the figures of the magnetic order that is given, and can change much with that order.", "The remaining notes are on the crystal's structure and ground state.", "Er is calculated as trivalent, with its 4f electrons held in the core, so their moment and levels are left out. Its PAW file is pslibrary's, regenerated with an added f projector that was set by agreement with VASP.", "r²SCAN puts the magnetic metals Cr, Fe and Co too low in energy beside many of their compounds, so one that has been made can seem unstable, most of all where that element is among its competing phases.", "r²SCAN can give a metal moments that are too large, or that the real one lacks, and can choose the wrong order."], "structure": {"cell": {"a": 4.087, "b": 5.299, "c": 8.328}, "sites": [["Er", "4i", 0, 0, 0.2945], ["Co", "4g", 0, 0.2858, 0], ["Al", "2b", 0, 0.5, 0.5]], "relaxed_in": "r²SCAN", "starting_structure": "a calculated one from the Open Quantum Materials Database"}, "values": {"plasma_frequency_eV": 2.47, "rms_fermi_velocity_1e5_m_per_s": 2.46, "resistivity_times_mean_free_path_1e-16_ohm_m2": 21.5, "lowest_plasma_frequency_eV": 2.15, "highest_plasma_frequency_eV": 2.79, "resistivity_times_mean_free_path_along_best_axis_1e-16_ohm_m2": 18.3, "resistivity_times_mean_free_path_along_worst_axis_1e-16_ohm_m2": 25.3}, "ground_state": {"method": "r²SCAN", "program": "our DFT code", "energy_above_hull_meV_per_atom": 5, "magnetic_order_without_4f_moments": "antiferromagnetic"}, "notes_on_the_results": {"notes": ["The plasma frequency is 2.79 eV along a, 2.45 along c and 2.15 along b, with a root mean square of 2.47.", "The resistivity times λ is 18.3 × 10⁻¹⁶ Ω m² along a, 22.0 along c and 25.3 along b, with a harmonic mean of 21.5."]}, "run_times": {"this_property": ["Our DFT code, r²SCAN single point with band energies, 6 runs (10 atoms, 576 k-points, spin-polarised): from 30 s (bands at 111 k-points) to 42 s (bands at 413 k-points) on 16 vCPUs (AMD EPYC), summing to 3.6 min.", "BoltzTraP2, band interpolation and Boltzmann transport, 3 runs (10 atoms, 14 bands): from 5 s (111 irreducible k-points) to 7 s (826 irreducible k-points) on 4 vCPUs (Intel Xeon), summing to 17 s.", "Together these used 59 vCPU-minutes."]}}